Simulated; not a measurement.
{"formula": "C24H22Na2O12P4", "space_group": "P-1", "property": "Bader charges", "method": {"name": "r²SCAN+rVV10, with Bader's analysis of the density", "program": "our DFT code", "known_error": "In our tests on over 100 crystals, our DFT code's and VASP's mean charges of an element differed by 0.01 e in the median, and by about 0.3 e at most, in perchlorates, where our DFT code's match a calculation with all the electrons."}, "notes": ["Sites are numbered by element in the order of the structure's list, and are given only where an element's atoms differ by 0.05 e or more.", "A Bader charge is not an oxidation state: in a salt it's usually smaller, and in an alloy it also counts how the atoms share the space.", "Our own script averages the atoms' charges, and gives any maximum of the density on a bond between two like atoms of a non-metal or metalloid to those atoms.", "The remaining notes are on the crystal's structure and ground state.", "The gap in r²SCAN+rVV10 is typically 20 to 30% too narrow, by our tests."], "values": {"mean_charges_e": {"Na": 0.9, "H": 0.23, "C": -0.14, "P": 3.69, "O": -1.51}, "charges_of_unlike_sites_e": {"H1": 0.08, "H2": 0.68, "H3": 0.09, "H4": 0.05, "H5": 0.05, "H6": 0.05, "H7": 0.08, "H8": 0.05, "H9": 0.07, "H10": 0.67, "H11": 0.67, "C1": -0.03, "C2": -0.02, "C3": -0.04, "C4": -0.68, "C5": -0.03, "C6": -0.05, "C7": -0.04, "C8": -0.04, "C9": -0.71, "C10": -0.04, "C11": -0.03, "C12": -0.02, "O1": -1.49, "O2": -1.56, "O3": -1.52, "O4": -1.48, "O5": -1.54, "O6": -1.48}, "mean_basin_volumes_Å3": {"Na": 8.2, "H": 4.8, "C": 11.4, "P": 3.5, "O": 17.2}}, "structure": {"cell": {"a": 5.654, "b": 7.814, "c": 14.174, "alpha": 89.19, "beta": 84.76, "gamma": 82.56}, "sites": [["Na", "2i", 0.1978, 0.3144, 0.008], ["H", "2i", 0.005, 0.0391, 0.7223], ["H", "2i", 0.0845, 0.0117, 0.1155], ["H", "2i", 0.1321, 0.5058, 0.7733], ["H", "2i", 0.1003, 0.0989, 0.5566], ["H", "2i", 0.1819, 0.1555, 0.4254], ["H", "2i", 0.2512, 0.5833, 0.6105], ["H", "2i", 0.2792, 0.2132, 0.2588], ["H", "2i", 0.3443, 0.6438, 0.4814], ["H", "2i", 0.4608, 0.718, 0.3184], ["H", "2i", 0.4462, 0.5404, 0.889], ["H", "2i", 0.5043, 0.095, 0.8974], ["C", "2i", 0.0276, 0.4745, 0.7171], ["C", "2i", 0.0357, 0.5232, 0.4504], ["C", "2i", 0.0946, 0.5172, 0.624], ["C", "2i", 0.1729, 0.6101, 0.2605], ["C", "2i", 0.1842, -0.0033, 0.6904], ["C", "2i", 0.237, 0.6091, 0.4269], ["C", "2i", 0.2397, 0.0301, 0.5952], ["C", "2i", 0.3041, 0.6519, 0.3339], ["C", "2i", 0.357, 0.911, 0.7448], ["C", "2i", 0.361, 0.1107, 0.3945], ["C", "2i", 0.4154, 0.1443, 0.2993], ["C", "2i", 0.4695, 0.9797, 0.5505], ["P", "2i", 0.2581, 0.6625, 0.1393], ["P", "2i", 0.2977, 0.8868, 0.8703], ["O", "2i", 0.0248, 0.8736, 0.8926], ["O", "2i", 0.1057, 0.5816, 0.0772], ["O", "2i", 0.2604, 0.8582, 0.1316], ["O", "2i", 0.3339, 0.0611, 0.916], ["O", "2i", 0.4547, 0.736, 0.9058], ["O", "2i", 0.4666, 0.4114, 0.88]], "relaxed_in": "r²SCAN+rVV10", "starting_structure": "a measured one from the Crystallography Open Database"}, "ground_state": {"method": "r²SCAN+rVV10", "program": "our DFT code", "energy_above_hull_meV_per_atom": 111, "magnetic_order": "none"}, "run_times": {"this_property": ["Our DFT code, r²SCAN+rVV10 single point with Bader charges (64 atoms, 72 k-points): 48 s on 16 vCPUs (AMD EPYC)."]}}